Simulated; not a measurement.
{"formula": "La2IrCu2", "space_group": "C2/m", "property": "Bader charges", "method": {"name": "r²SCAN, with Bader's analysis of the density", "program": "our DFT code", "known_error": "In our tests on over 100 crystals, our DFT code's and VASP's mean charges of an element differed by 0.01 e in the median, and by about 0.3 e at most, in perchlorates, where our DFT code's match a calculation with all the electrons."}, "notes": ["Sites are numbered by element in the order of the structure's list, and are given only where an element's atoms differ by 0.05 e or more.", "A Bader charge is not an oxidation state: in a salt it's usually smaller, and in an alloy it also counts how the atoms share the space.", "Our own script averages the atoms' charges, and gives any maximum of the density on a bond between two like atoms of a non-metal or metalloid to those atoms.", "Electrons between the atoms, as in an electride, count as an atom's unless the density has a maximum there.", "The values leave out spin–orbit coupling."], "values": {"mean_charges_e": {"La": 1.39, "Ir": -1.51, "Cu": -0.63}, "charges_of_unlike_sites_e": {"La1": 1.49, "La2": 1.3, "Cu1": -0.43, "Cu2": -0.84}, "mean_basin_volumes_Å3": {"La": 23.5, "Ir": 26.6, "Cu": 20.5}}, "structure": {"cell": {"a": 10.829, "b": 4.092, "c": 11.612, "beta": 117.08}, "sites": [["La", "4i", 0.0663, 0, 0.363], ["La", "4i", 0.2071, 0, 0.1204], ["Ir", "4i", 0.2697, 0, 0.6928], ["Cu", "4i", 0.3804, 0, 0.418], ["Cu", "4i", 0.4925, 0, 0.1077]], "relaxed_in": "r²SCAN", "starting_structure": "a calculated one from the Alexandria database"}, "ground_state": {"method": "r²SCAN", "program": "our DFT code", "energy_above_hull_meV_per_atom": 49, "magnetic_order": "none"}, "run_times": {"this_property": ["Our DFT code, r²SCAN single point with Bader charges (10 atoms, 450 k-points): 27 s on 16 vCPUs (AMD EPYC)."]}}